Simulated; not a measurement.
{"formula": "Au2InGaO6", "space_group": "C2/c", "property": "Mössbauer parameters", "of": {"nucleus": "197Au"}, "method": {"name": "r²SCAN", "program": "dft", "known_error": "Those of linear gold(I) were 11 to 38% too small, and those of square-planar gold(III) up to 1.9 mm/s off, most of all where the measured one is near zero."}, "notes": ["Spin–orbit coupling is left out, which can move the gradients at and beside Au and In. In our tests it moved some heavy elements' by next to nothing, and Bi's in Bi₂Se₃ by over half.", "The remaining notes are on the crystal's structure and ground state.", "The gap of an oxide of Zn, Cd, In or tetravalent Sn in r²SCAN is often half the real one."], "values": {"sites": {"Au": {"isomer_shift_mm_per_s": null, "quadrupole_splitting_mm_per_s": 1.04, "Vzz_1e21_V_per_m2": 9.35, "asymmetry": 0.52, "Vzz_axis": "at 53° to its shortest bond (to O)"}}}, "structure": {"cell": {"a": 11.947, "b": 7.263, "c": 5.69, "beta": 105.08}, "sites": [["Au", "8f", 0.2474, 0.1362, 0.2535], ["In", "4e", 0, 0.8486, 0.25], ["Ga", "4e", 0, 0.3897, 0.25], ["O", "8f", 0.0779, 0.1868, 0.1329], ["O", "8f", 0.0845, 0.4175, 0.6203], ["O", "8f", 0.1807, 0.1146, 0.7338]], "relaxed_in": "r²SCAN", "starting_structure": "a calculated one from the Alexandria database"}, "ground_state": {"method": "r²SCAN", "program": "dft", "energy_above_hull_meV_per_atom": 69, "magnetic_order": "none"}, "notes_on_the_results": {"notes": ["The parameters are for atoms at rest. Velocities are for the γ ray of 77.3 keV. The splitting has the sign of eQVzz, for the ground level's tabulated quadrupole moment Q of +547 mb (Stone, IAEA, INDC(NDS)-0833, 2021).", "At Au the isomer shift comes out as +1.01 mm/s.", "By Löwdin's projections in the DFT code, Au's d orbitals hold 8.99 electrons, and dxy + dx²−y² − (dxz + dyz)/2 − dz² is +0.23, with z along the axis of Vzz. These counts move charge from anions to cations, so they compare only between sites with like neighbours, and to about 0.03 electron. A positive imbalance makes Vzz more positive, but uneven p orbitals, which aren't counted, often outweigh it.", "The isomer shift is against a source in Pt, from the density at the nucleus by a straight line that is fitted to the measured shifts of 12 sites. It misses those by nearly a fifth of their range, so the shift isn't given as a value."]}, "run_times": {"this_property": ["r²SCAN single point with electric field gradients (20 atoms, 175 k-points): 44 s on 4 vCPUs (Intel Xeon).", "r²SCAN single point (20 atoms, 175 k-points): 14 s on 16 vCPUs (AMD EPYC).", "Together these used 6.7 vCPU-minutes."]}}